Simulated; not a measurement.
{"formula": "VN", "space_group": "Fm-3m", "property": "dilute substitutional solute", "of": {"solute": "In"}, "method": {"name": "r²SCAN supercell, relaxed in a fixed cell and corrected for its strain", "program": "dft", "known_error": "In pure non-magnetic metals, plain r²SCAN missed 22 measured heats of solution by 0.13 eV on average and up to 0.5, 32 changes of volume by 0.6 Å³ and up to 3.8, with transition metals' the worst, and 18 bindings with a vacancy by 0.07 eV and up to 0.2, and all three heats at saturation were 0.3 to 0.7 eV too high; no compound was checked; no magnet was checked in this functional."}, "notes": ["Those differ slightly, which adds to the error of any difference between the runs, and can by itself fail a check.", "One atom of In took the place of one of V or N in an antiferromagnetic supercell of 88 atoms that repeats every 9.7 Å, and the atoms were relaxed in the fixed cell. Each of two unlike sites was calculated.", "No site between the atoms was calculated. Each relaxation kept its starting symmetry, so a lower form with less would have been missed. Zero-point motion and the entropy of vibrations are left out.", "The remaining notes are on the crystal's structure and ground state.", "A real form can lie above another if it is made at high pressure or temperature. DFT can also misrank two forms, as r²SCAN puts rutile above anatase, and hcp Co above bcc.", "r²SCAN can give a metal moments that are too large, or that the real one lacks, and can choose the wrong order."], "caution": "Some of these results are doubtful; see the notes after them.", "values": {"replaces": "V", "heat_of_solution_from_its_element_eV": 3.11, "chemical_potential_of_the_replaced_atom_for_that_heat_from_its_element_eV": -1.42, "heat_of_solution_at_saturation_eV": 3.11, "change_of_volume_Å3_per_solute_atom": 8.6}, "structure": {"cell": {"a": 4.148}, "sites": [["V", "4a", 0, 0, 0], ["N", "4b", 0.5, 0.5, 0.5]], "relaxed_in": "r²SCAN", "starting_structure": "a measured one from the Crystallography Open Database"}, "ground_state": {"method": "r²SCAN", "program": "dft", "energy_above_hull_meV_per_atom": 132, "magnetic_order": "antiferromagnetic"}, "notes_on_the_results": {"notes": ["Its heat of solution on V is 3.11 eV, counted from tetragonal In (space group I4/mmm). That is for the growth of the host that favours the solute most, with a chemical potential, counted from the element at 0 K, of −1.42 eV for V, in equilibrium with N₂ gas at 1000 K and 1 bar. It would be 7.90 eV on N, in the growth that favours each. None of the compounds of In that were calculated would form first in that growth, so the heat at saturation is the same. The higher that is, the less dissolves.", "Relaxing moves the nearest atoms: 6 N by 0.10 Å outwards on average. By the cell's stress and the host's bulk modulus, each atom of In would swell the crystal by 8.6 Å³, or 97% of a mean atom's volume. For the fixed cell's strain, 0.05 eV has been taken off its energy there. For so large a misfit, larger cells changed the heats by up to 0.2 eV in our tests. The In has next to no moment.", "The remaining notes are on the crystal's structure and ground state.", "The crystal lies 132 meV per atom above another structure of this formula, one from the Materials Project in space group P-6m2.", "In its magnetic order, a distortion strains the crystal by up to 2.0%, which is averaged out in the structure that is given."]}, "run_times": {"this_property": ["Choice of a supercell: 2 s on 16 vCPUs (AMD EPYC).", "r²SCAN single point, 5 runs (spin-polarised): from 24 s (4 atoms, 4,620 k-points) to 9.0 min (88 atoms, 210 k-points) on 16 vCPUs (AMD EPYC), summing to 18 min.", "r²SCAN relaxation in a fixed cell, 3 runs (88 atoms, 3×3×3 k-mesh, spin-polarised): from 1.8 min (5 steps) to 2.5 min (6 steps) on 16 vCPUs (AMD EPYC), summing to 6.3 min.", "r²SCAN relaxation in a fixed cell, with its SCF unconverged (88 atoms, 3×3×3 k-mesh, spin-polarised, 5 steps): 37 min on 16 vCPUs (AMD EPYC).", "r²SCAN relaxation in a fixed cell (88 atoms, 3×3×3 k-mesh, spin-polarised, 11 steps): 4.0 h on 32 vCPUs (Intel Xeon).", "Together these used 143 vCPU-hours.", "Its runs, timed or not, include those on the perfect crystal, but not any shared ones behind its elements' energies and its competing phases."]}}